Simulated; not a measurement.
{"material": "Nb on BAs(110)", "family": "semiconductors under one contact", "design": {"semiconductor": "BAs", "face": "(110)", "contact": "Nb"}, "name": "Nb on BAs(110)", "semiconductor": "BAs", "semiconductor_face": "(110)", "contact": "Nb", "contact_structure": "bcc", "contact_space_group": "Im-3m", "spin": "none, so any magnetic order is left out", "terminating_element": null, "segregated_element": null, "method": "Periodic cells of alternating semiconductor and contact, each with two interfaces and its own orientation of the contact, which takes the strain. The learned potential PET-MAD chose each cell's endings and arrangement. Our DFT code then relaxed all but the semiconductor's middle in r²SCAN (PAW, 480 eV). A barrier joins r²SCAN's Fermi level to the bulk's HSE06 band edges through the electrostatic potential in that middle, with spin–orbit coupling in the valence edge. It and the interface energy are means of the cell's two interfaces. The interface energy is against the bulk semiconductor and the strained contact, whose strain energy is the learned potential's, at the chemical potentials given, and against the pure element for any added atoms. A relaxation has settled once its forces are under 0.12 eV/Å and the next step promises under 0.03 eV, or once they are under 0.35 eV/Å and two steps have gained under 0.03 eV.", "check_against_measurements": {"summary": "The calculated electron barriers were compared with 84 published values, for cleanly laid metals and a few silicides on 16 semiconductors, and their difference between two semiconductors under one contact was 0.42 eV off (root mean square), or 0.38 eV without two partly finished cases. Diamond, SiC, GaN and ZnO were then set aside, as their barriers had been 0.6 to 1.2 eV off in separate checks of changing the contact, and on the other eleven it was 0.30 eV off, against 0.58 eV for predicting none, with barriers that were 0.16 eV too low on average, and nearly 0.4 eV on ZnS, ZnTe and CdTe. The difference between two contacts on one III–V crystal was worse than predicting none, and so was that between two nitrides or other such compounds on Si or Ge. On Ge, counting a later comparison, six of the seven contacts that were calculated under 0.35 eV measure 0.49 to 0.60. The ordered alloys, InAs, GaSb, AlSb, AlP, BP, BAs, BeTe, CdSe, the polar faces of CdS, compound contacts on any of these but Si and Ge, hole barriers, interface energies and the effect of changing the face are unchecked.", "properties": {"electron barrier": {"bar": "missed, with an error in a change of 0.42 eV, against a bar of 0.40 and 1.50 for predicting no change, once two partly finished cases are counted", "least_change_taken_as_resolved": "0.45 eV"}}, "failed": {"a barrier's change between two contacts on one III–V crystal": "an error in a change of 0.22 eV, against a bar of 0.40 and 0.17 for predicting no change", "a barrier's change between two nitrides or other such compounds on Si or Ge": "an error in a change of 0.36 eV, against a bar of 0.40 and 0.26 for predicting no change"}}, "notes": ["arsenic's chemical potential is against its layers as r²SCAN relaxed them, which lie much further apart than in grey arsenic", "every interface is clean and at 0 K; the search lets the outer 3 to 4 Å of each crystal mix, which for a reactive metal can take up most or all of the contact, as that may be only 11 Å thick", "the search is short and can miss the lowest arrangement, and the barriers have no image lowering or band bending", "the k-mesh is shifted to leave out the zone's centre, so states at a band's very edge aren't sampled; a negative barrier means that the Fermi level lies in the band, and its size is rough", "VASP supplied the band edges' small steps from the k-mesh to the true extrema, and the spin–orbit shift"], "caution": "Some of these results are doubtful; see the notes after them.", "electron_barrier_eV": 1.24, "hole_barrier_eV": 0.52, "hse06_band_gap_eV": 1.76, "interface_energy_J_per_m2": 0.31, "values_are": "means over the cells", "cells_without_a_result": 0, "barrier_standard_error_eV": 0.26, "barrier_standard_error_is": "from these cells' scatter", "chemical_potentials_against_the_elements_eV": {"B": -0.1, "As": -0.1, "Nb": 0.0}, "cells": [{"contact_face": "(110)", "contact_strains_percent": [2.5, 2.5], "area_angstrom2": 48.6, "formula": "As42B42Nb36", "electron_barrier_eV": 1.5, "hole_barrier_eV": 0.26, "interface_energy_J_per_m2": 0.17, "k_mesh": [4, 4, 1], "largest_force_eV_per_angstrom": 0.113, "relaxation_settled": true, "thickest_mixed_layer_angstrom": 2.1, "contact_atoms": 36, "contact_atoms_over_3.6_angstrom_from_the_semiconductors": 16, "structure_from_the_learned_potential": {"lattice_angstrom": [[3.384, 4.786, 0.0], [-6.769, 4.786, 0.0], [4.027, -0.886, 37.365]], "species": ["Nb", "Nb", "Nb", "Nb", "Nb", "Nb", "B", "Nb", "Nb", "Nb", "Nb", "Nb", "B", "Nb", "As", "B", "As", "As", "As", "As", "As", "B", "B", "B", "B", "As", "As", "B", "B", "As", "B", "As", "B", "As", "B", "As", "B", "As", "B", "As", "B", "As", "B", "As", "B", "As", "B", "As", "B", "As", "B", "As", "B", "As", "B", "As", "B", "As", "B", "As", "B", "As", "B", "As", "B", "As", "B", "As", "B", "As", "B", "As", "B", "As", "B", "B", "As", "As", "As", "B", "As", "As", "B", "B", "B", "B", "B", "As", "As", "As", "As", "As", "B", "As", "Nb", "Nb", "Nb", "Nb", "Nb", "Nb", "B", "B", "Nb", "Nb", "Nb", "Nb", "Nb", "Nb", "Nb", "Nb", "Nb", "Nb", "Nb", "Nb", "Nb", "Nb", "Nb", "Nb", "Nb", "Nb"], "cartesian_positions_angstrom": [[-1.991, 5.252, -14.679], [0.817, 4.604, -14.419], [-3.159, 8.468, -14.393], [-0.883, 2.194, -14.364], [-3.782, 2.847, -14.405], [-4.741, 6.004, -14.153], [-2.305, 6.591, -12.894], [-1.874, 4.024, -12.24], [1.604, 3.368, -12.121], [-5.095, 3.829, -11.967], [-0.504, 1.15, -11.945], [-0.047, 6.198, -11.99], [-5.107, 6.012, -11.853], [-3.265, 6.113, -10.694], [-0.11, 3.766, -10.278], [-1.734, 2.37, -10.257], [-3.512, 8.666, -10.191], [-3.429, 3.507, -10.079], [-5.032, 6.013, -8.495], [-1.692, 1.243, -8.48], [-1.72, 5.984, -8.457], [-0.012, 4.802, -8.459], [0.006, 0.074, -8.414], [-3.401, 4.759, -8.357], [-5.049, 7.187, -6.789], [0.015, 3.587, -6.785], [-3.383, 8.397, -6.769], [-1.716, 7.178, -6.765], [-1.69, 2.406, -6.763], [-3.392, 3.555, -6.722], [-3.391, 4.787, -5.066], [-1.696, 5.98, -5.076], [0.007, 0.004, -5.073], [-5.073, 5.996, -5.084], [0.003, 4.783, -5.087], [-1.688, 1.196, -5.081], [-1.692, 7.18, -3.384], [-3.384, 3.59, -3.384], [-5.077, 7.18, -3.384], [-3.384, 8.376, -3.384], [-1.692, 2.393, -3.384], [0.0, 3.59, -3.384], [-3.384, 4.786, -1.692], [-1.692, 5.983, -1.692], [-6.769, 4.786, -1.692], [-5.077, 5.983, -1.692], [0.0, 4.786, -1.692], [-1.692, 1.197, -1.692], [-1.692, 7.18, 0.0], [-3.384, 3.59, 0.0], [1.692, 2.393, 0.0], [-3.384, 8.376, 0.0], [-1.692, 2.393, 0.0], [0.0, 3.59, 0.0], [-3.384, 4.786, 1.692], [-1.692, 5.983, 1.692], [0.0, 0.0, 1.692], [-5.077, 5.983, 1.692], [0.0, 4.786, 1.692], [1.692, 5.983, 1.692], [-1.692, 7.18, 3.384], [-3.384, 3.59, 3.384], [-5.077, 7.18, 3.384], [-3.384, 8.376, 3.384], [-1.692, 2.393, 3.384], [0.0, 3.59, 3.384], [-3.386, 4.785, 5.081], [-1.692, 5.984, 5.079], [-0.002, -0.0, 5.074], [-5.078, 5.984, 5.076], [-0.005, 4.779, 5.08], [-1.698, 1.192, 5.069], [-1.706, 2.386, 6.754], [-3.384, 8.374, 6.767], [1.691, 2.391, 6.77], [-1.691, 7.18, 6.771], [-0.012, 3.58, 6.775], [-3.385, 3.596, 6.78], [1.674, 5.942, 8.41], [-0.003, 0.014, 8.445], [-5.068, 5.98, 8.457], [-1.699, 5.995, 8.469], [-0.032, 4.773, 8.476], [-3.368, 4.79, 8.488], [-1.722, 2.368, 10.04], [-1.688, 7.238, 10.119], [1.678, 2.413, 10.12], [-3.387, 8.419, 10.156], [-0.04, 3.583, 10.186], [-3.354, 3.615, 10.204], [1.627, 5.929, 11.755], [-5.125, 6.108, 11.889], [-0.013, 0.007, 11.9], [-1.786, 6.294, 11.933], [-1.652, 3.711, 12.45], [1.773, 3.862, 13.57], [-2.057, 8.406, 13.595], [0.001, 6.055, 13.754], [-0.107, 1.627, 13.815], [-3.498, 5.891, 13.839], [-3.289, 3.57, 14.011], [-1.903, 2.845, 14.641], [-0.166, 3.616, 15.996], [-5.878, 5.067, 16.039], [-4.221, 7.499, 16.041], [-1.35, 6.818, 16.097], [-2.94, 4.36, 16.144], [1.548, 5.906, 16.194], [-2.456, 2.794, 18.41], [-0.738, 5.164, 18.379], [-3.581, 5.957, 18.397], [0.334, 1.925, 18.337], [-1.88, 8.322, 18.352], [2.048, 4.285, 18.362], [-3.004, 4.388, 20.697], [-1.297, 6.756, 20.726], [-4.138, 7.476, 20.597], [-0.254, 3.556, 20.694], [-5.841, 5.133, 20.65], [1.457, 5.963, 20.607]]}, "structure_relaxed_in_r2scan": {"lattice_angstrom": [[3.384, 4.786, 0.0], [-6.769, 4.786, 0.0], [4.081, -0.864, 37.322]], "species": ["Nb", "Nb", "Nb", "Nb", "Nb", "Nb", "B", "Nb", "Nb", "Nb", "Nb", "Nb", "B", "Nb", "As", "B", "As", "As", "As", "As", "As", "B", "B", "B", "B", "As", "As", "B", "B", "As", "B", "As", "B", "As", "B", "As", "B", "As", "B", "As", "B", "As", "B", "As", "B", "As", "B", "As", "B", "As", "B", "As", "B", "As", "B", "As", "B", "As", "B", "As", "B", "As", "B", "As", "B", "As", "B", "As", "B", "As", "B", "As", "B", "As", "B", "B", "As", "As", "As", "B", "As", "As", "B", "B", "B", "B", "B", "As", "As", "As", "As", "As", "B", "As", "Nb", "Nb", "Nb", "Nb", "Nb", "Nb", "B", "B", "Nb", "Nb", "Nb", "Nb", "Nb", "Nb", "Nb", "Nb", "Nb", "Nb", "Nb", "Nb", "Nb", "Nb", "Nb", "Nb", "Nb", "Nb"], "cartesian_positions_angstrom": [[-2.065, 5.252, -14.634], [0.748, 4.572, -14.465], [-3.212, 8.467, -14.371], [-0.959, 2.164, -14.424], [-3.827, 2.851, -14.429], [-4.843, 6.042, -14.216], [-2.178, 6.627, -12.859], [-1.801, 4.038, -12.235], [1.593, 3.41, -12.119], [-5.076, 3.884, -11.978], [-0.475, 1.151, -11.964], [0.01, 6.26, -12.04], [-5.074, 6.057, -11.924], [-3.236, 6.17, -10.767], [-0.104, 3.763, -10.253], [-1.727, 2.326, -10.274], [-3.515, 8.696, -10.2], [-3.407, 3.538, -10.106], [-5.016, 6.013, -8.505], [-1.703, 1.236, -8.458], [-1.726, 5.983, -8.461], [-0.023, 4.81, -8.441], [0.012, 0.081, -8.419], [-3.396, 4.751, -8.354], [-5.046, 7.183, -6.782], [0.015, 3.583, -6.774], [-3.38, 8.399, -6.764], [-1.718, 7.172, -6.758], [-1.695, 2.404, -6.754], [-3.396, 3.55, -6.717], [-3.392, 4.785, -5.064], [-1.7, 5.976, -5.072], [0.007, 0.005, -5.071], [-5.071, 5.992, -5.081], [0.001, 4.784, -5.081], [-1.687, 1.192, -5.073], [-1.692, 7.18, -3.384], [-3.384, 3.59, -3.384], [-5.077, 7.18, -3.384], [-3.384, 8.376, -3.384], [-1.692, 2.393, -3.384], [0.0, 3.59, -3.384], [-3.384, 4.786, -1.692], [-1.692, 5.983, -1.692], [-6.769, 4.786, -1.692], [-5.077, 5.983, -1.692], [0.0, 4.786, -1.692], [-1.692, 1.197, -1.692], [-1.692, 7.18, 0.0], [-3.384, 3.59, 0.0], [1.692, 2.393, 0.0], [-3.384, 8.376, 0.0], [-1.692, 2.393, 0.0], [0.0, 3.59, 0.0], [-3.384, 4.786, 1.692], [-1.692, 5.983, 1.692], [0.0, 0.0, 1.692], [-5.077, 5.983, 1.692], [0.0, 4.786, 1.692], [1.692, 5.983, 1.692], [-1.692, 7.18, 3.384], [-3.384, 3.59, 3.384], [-5.077, 7.18, 3.384], [-3.384, 8.376, 3.384], [-1.692, 2.393, 3.384], [0.0, 3.59, 3.384], [-3.384, 4.786, 5.078], [-1.69, 5.984, 5.076], [-0.002, -0.0, 5.072], [-5.077, 5.983, 5.073], [-0.006, 4.778, 5.074], [-1.699, 1.19, 5.062], [-1.709, 2.382, 6.741], [-3.38, 8.368, 6.758], [1.69, 2.391, 6.762], [-1.687, 7.179, 6.767], [-0.017, 3.574, 6.766], [-3.384, 3.597, 6.777], [1.67, 5.932, 8.389], [-0.006, 0.012, 8.431], [-5.066, 5.98, 8.45], [-1.695, 6.0, 8.466], [-0.037, 4.767, 8.459], [-3.364, 4.787, 8.482], [-1.725, 2.345, 10.012], [-1.682, 7.259, 10.116], [1.669, 2.421, 10.11], [-3.392, 8.421, 10.135], [-0.05, 3.576, 10.18], [-3.328, 3.626, 10.22], [1.646, 5.969, 11.771], [-5.127, 6.12, 11.878], [-0.019, -0.046, 11.938], [-1.784, 6.353, 11.942], [-1.559, 3.813, 12.561], [1.742, 3.924, 13.595], [-2.08, 8.402, 13.707], [0.01, 6.154, 13.756], [-0.084, 1.663, 13.825], [-3.523, 5.933, 13.823], [-3.266, 3.646, 14.012], [-1.889, 2.872, 14.683], [-0.15, 3.62, 16.022], [-5.885, 5.114, 16.096], [-4.201, 7.558, 16.098], [-1.381, 6.83, 16.117], [-2.967, 4.396, 16.136], [1.537, 5.906, 16.183], [-2.428, 2.794, 18.397], [-0.71, 5.177, 18.395], [-3.548, 5.958, 18.402], [0.367, 1.925, 18.375], [-1.877, 8.35, 18.386], [2.056, 4.306, 18.379], [-2.958, 4.397, 20.643], [-1.268, 6.772, 20.672], [-4.14, 7.517, 20.575], [-0.297, 3.538, 20.667], [-5.815, 5.151, 20.6], [1.438, 5.931, 20.623]]}}, {"contact_face": "(110)", "contact_strains_percent": [2.5, 2.5], "area_angstrom2": 32.4, "formula": "As22B22Nb24", "electron_barrier_eV": 0.99, "hole_barrier_eV": 0.77, "interface_energy_J_per_m2": 0.46, "k_mesh": [6, 6, 1], "largest_force_eV_per_angstrom": 0.044, "relaxation_settled": true, "thickest_mixed_layer_angstrom": 0.0, "contact_atoms": 24, "contact_atoms_over_3.6_angstrom_from_the_semiconductors": 16, "structure_from_the_learned_potential": {"lattice_angstrom": [[3.384, 4.786, 0.0], [-3.384, 4.786, 0.0], [1.694, 0.014, 32.212]], "species": ["Nb", "Nb", "Nb", "Nb", "Nb", "Nb", "Nb", "Nb", "B", "B", "As", "As", "As", "As", "B", "B", "B", "As", "B", "As", "B", "As", "B", "As", "B", "As", "B", "As", "B", "As", "B", "As", "B", "As", "B", "As", "B", "As", "B", "As", "B", "As", "B", "As", "B", "B", "As", "As", "As", "As", "B", "B", "Nb", "Nb", "Nb", "Nb", "Nb", "Nb", "Nb", "Nb", "Nb", "Nb", "Nb", "Nb", "Nb", "Nb", "Nb", "Nb"], "cartesian_positions_angstrom": [[1.697, 5.998, -12.747], [-1.688, 5.998, -12.747], [0.005, 8.402, -12.617], [0.005, 3.616, -12.617], [0.005, 6.02, -10.528], [0.005, 1.234, -10.528], [-1.685, 3.65, -10.265], [1.7, 3.65, -10.265], [0.006, 4.666, -8.561], [0.006, 9.452, -8.561], [-1.685, 6.067, -8.485], [1.7, 6.067, -8.485], [0.003, 3.606, -6.787], [0.003, 8.392, -6.787], [1.695, 2.408, -6.724], [-1.689, 2.407, -6.724], [-3.382, 4.795, -5.075], [-1.69, 5.984, -5.062], [0.002, 4.795, -5.075], [1.695, 5.984, -5.062], [-1.692, 7.18, -3.384], [0.0, 8.376, -3.384], [-1.692, 2.393, -3.384], [0.0, 3.59, -3.384], [-3.384, 4.786, -1.692], [-1.692, 5.983, -1.692], [0.0, 4.786, -1.692], [1.692, 5.983, -1.692], [1.692, 2.393, 0.0], [0.0, 8.376, 0.0], [-1.692, 2.393, 0.0], [0.0, 3.59, 0.0], [-3.384, 4.786, 1.692], [-1.692, 5.983, 1.692], [0.0, 4.786, 1.692], [1.692, 5.983, 1.692], [-1.692, 7.18, 3.384], [0.0, 8.376, 3.384], [-1.692, 2.393, 3.384], [0.0, 3.59, 3.384], [-3.387, 4.792, 5.076], [-1.695, 5.981, 5.061], [-0.003, 4.792, 5.076], [1.69, 5.981, 5.061], [1.69, 2.406, 6.724], [-1.694, 2.406, 6.724], [-0.002, 8.388, 6.787], [-0.002, 3.602, 6.787], [1.689, 6.063, 8.484], [-1.695, 6.062, 8.484], [-0.004, 9.454, 8.557], [-0.004, 4.667, 8.557], [1.686, 3.65, 10.264], [-1.698, 3.65, 10.264], [-0.007, 1.236, 10.529], [-0.007, 6.023, 10.529], [-0.004, 8.409, 12.625], [-0.004, 3.622, 12.625], [1.688, 6.004, 12.753], [-1.696, 6.004, 12.753], [-1.693, 3.609, 14.955], [-0.001, 6.003, 14.969], [-0.001, 1.217, 14.969], [1.691, 3.609, 14.955], [0.004, 8.397, 17.263], [-1.689, 6.005, 17.251], [1.695, 6.005, 17.251], [0.004, 3.611, 17.263]]}, "structure_relaxed_in_r2scan": {"lattice_angstrom": [[3.384, 4.786, 0.0], [-3.384, 4.786, 0.0], [1.696, -0.01, 32.172]], "species": ["Nb", "Nb", "Nb", "Nb", "Nb", "Nb", "Nb", "Nb", "B", "B", "As", "As", "As", "As", "B", "B", "B", "As", "B", "As", "B", "As", "B", "As", "B", "As", "B", "As", "B", "As", "B", "As", "B", "As", "B", "As", "B", "As", "B", "As", "B", "As", "B", "As", "B", "B", "As", "As", "As", "As", "B", "B", "Nb", "Nb", "Nb", "Nb", "Nb", "Nb", "Nb", "Nb", "Nb", "Nb", "Nb", "Nb", "Nb", "Nb", "Nb", "Nb"], "cartesian_positions_angstrom": [[1.69, 6.034, -12.77], [-1.695, 6.034, -12.77], [-0.002, 8.421, -12.706], [-0.002, 3.635, -12.706], [-0.004, 6.047, -10.485], [-0.004, 1.261, -10.485], [-1.696, 3.641, -10.341], [1.688, 3.641, -10.341], [-0.004, 4.663, -8.55], [-0.004, 9.45, -8.55], [-1.696, 6.036, -8.457], [1.688, 6.036, -8.457], [-0.003, 3.594, -6.78], [-0.003, 8.38, -6.78], [1.69, 2.404, -6.721], [-1.695, 2.404, -6.721], [-3.384, 4.788, -5.076], [-1.692, 5.982, -5.063], [-0.0, 4.788, -5.076], [1.692, 5.982, -5.063], [-1.692, 7.18, -3.384], [0.0, 8.376, -3.384], [-1.692, 2.393, -3.384], [0.0, 3.59, -3.384], [-3.384, 4.786, -1.692], [-1.692, 5.983, -1.692], [0.0, 4.786, -1.692], [1.692, 5.983, -1.692], [1.692, 2.393, 0.0], [0.0, 8.376, 0.0], [-1.692, 2.393, 0.0], [0.0, 3.59, 0.0], [-3.384, 4.786, 1.692], [-1.692, 5.983, 1.692], [0.0, 4.786, 1.692], [1.692, 5.983, 1.692], [-1.692, 7.18, 3.384], [0.0, 8.376, 3.384], [-1.692, 2.393, 3.384], [0.0, 3.59, 3.384], [-3.385, 4.787, 5.076], [-1.693, 5.98, 5.061], [-0.0, 4.787, 5.076], [1.692, 5.98, 5.061], [1.693, 2.401, 6.719], [-1.692, 2.401, 6.719], [0.001, 8.375, 6.777], [0.001, 3.589, 6.777], [1.693, 6.032, 8.454], [-1.692, 6.032, 8.454], [0.0, 9.446, 8.547], [0.0, 4.66, 8.547], [1.693, 3.635, 10.338], [-1.691, 3.635, 10.338], [0.001, 1.255, 10.482], [0.001, 6.041, 10.482], [0.001, 8.414, 12.702], [0.001, 3.628, 12.702], [1.694, 6.026, 12.767], [-1.691, 6.026, 12.767], [-1.69, 3.622, 14.954], [0.002, 6.018, 14.966], [0.002, 1.232, 14.966], [1.694, 3.622, 14.954], [0.002, 8.407, 17.212], [-1.691, 6.017, 17.202], [1.694, 6.017, 17.202], [0.002, 3.62, 17.212]]}}], "notes_on_the_results": {"notes": ["in 1 of its 2 cells the two crystals have mixed, so the interface isn't abrupt: the barrier there is that of the mixed layer found, and not of the contact's own crystal and face, and the interface energy includes the heat of that reaction, as far as this thin cell and short search let it go"]}, "run_times": ["structure search with the learned potential PET-MAD, 3 runs (68 to 149 atoms): 348 to 540 s each on 16 vCPUs (Intel Xeon).", "r²SCAN relaxation in our DFT code, 2 runs (68 to 120 atoms): 44 to 115 s each on 16 vCPUs (AMD EPYC).", "r²SCAN single point in our DFT code (120 atoms): 420 s on 16 vCPUs (AMD EPYC).", "r²SCAN single point in our DFT code (68 atoms): 52 s on 16 vCPUs (AMD EPYC)."]}